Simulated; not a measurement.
{"subject": "Segregation of Al to the coincidence interface of Cu(111) with C-terminated 3C-SiC(-1-1-1)", "series": ["Guests at the coincidence interface of Cu(111) with C-terminated 3C-SiC(-1-1-1), in which the guest changes", "Al at the interfaces of Cu (fcc), in which the other material or the faces that meet changes"], "method": "Plane-wave PAW r²SCAN, at a cutoff of 450 eV, with no spin–orbit coupling, zero-point energy or entropy. The periodic cell has 163 sites and one guest for every 0.72 nm² of the interface, 9.1 Å from its images. Its size is fixed, and its second interface, whose atoms are held, is 14.4 Å away across the Cu. The learned potential PET-MAD proposed forms at the interface from 25 starts. r²SCAN relaxed 7 of those forms, mostly the likeliest to be lowest. The perfect crystal, in a cell of 108 sites, was searched likewise. The starts had the guest both on sites and in holes, and an atom that it replaces goes to the perfect crystal. A guest beside a vacancy wasn't tried, and a large one may lie lower there. Nor was it tried on the sites of the SiC or inside that, where it may lie lower. Relaxations ran to 0.015 eV/Å, looser than the program's default, on 6 k-points with a Gaussian smearing of 0.25 eV. Each energy is a single point on 34 k-points, at a smearing of 0.15 eV, with a search for lower electronic states, extrapolated to no smearing. In those the program solves a few k-points and interpolates to the rest, which isn't its default, and the search's trials take a coarser mesh. The other cells' meshes are about as dense. The other methods are such single points on r²SCAN's lowest structures, scaled to their own volume of Cu: PBEsol (390 eV, lengths × 0.9964) and RPBE (390 eV, lengths × 1.0269). Neighbours are an element's atoms up to 1.25 times as far as its nearest. A segregation energy is a form's energy less that of the guest's lowest form in the perfect crystal, so a negative one means that the interface binds it. Whether the guest would dissolve or precipitate isn't tested.", "known_errors": "In our tests on 6 cases at interfaces, twice the area moved the lowest segregation energy by 0.04 eV on average (8% of the mean size, and at most 0.11 eV), and the change in the work of separation by 0.07 eV on average (8% of the mean size, and at most 0.18 eV). Harder searches on other potentials found a form over 0.05 eV lower, in the bulk or at the interface, in none of 20 random cases, and on the faces in 4 of 20. None of those tests had a compound wire or SiO2. ", "lab_check": "Too few measurements could be compared to pass or fail our segregation energies at interfaces. Against the only one, a loosely measured enthalpy at Al's interface with Al₂O₃, r²SCAN bound the guest too weakly, by 57% of the measured size.", "clean_interface": {"method": "r²SCAN", "surface_cells_of_wire_and_partner": [13, 9], "angle_between_their_shortest_lattice_vectors_deg": 13.9, "wire_strain_percent": 0, "partner_principal_strains_percent": [-1.4, -1.4], "wire_thickness_A": 14.4, "partner_thickness_A": 10.3, "wire_atoms_in_a_full_layer": 13, "wire_atoms_added_at_the_interface": 0, "wires_outer_layers": [{"atoms": 13, "spacing_from_the_partners_first_layer_A": 1.86}], "pairs_across_the_interface": {"Cu-C": {"shortest_A": 1.98, "within_2.5_A": {"pairs_per_nm2": 26.4, "mean_A": 2.25}}, "Cu-Si": {"shortest_A": 2.51, "within_2.92_A": {"pairs_per_nm2": 16.7, "mean_A": 2.69}}}, "work_of_separation_J_m2": 3.07, "work_of_parting_one_layer_within_the_wire_J_m2": 3.39, "found_by": "learned potentials' searches over translations and the number of the wire's atoms, with the lowest forms relaxed in r²SCAN. The orientation and termination were chosen, and the interface was kept sharp."}, "in_the_perfect_crystal": [{"form": "in place of Cu", "r²SCAN": {"site_without_the_guest": {"neighbours": "12 Cu at a mean 2.53 Å", "Voronoi_volume_A3": 11.4}, "guest_to_neighbours_A": {"Cu": [2.54, 2.54, 2.54, 2.54, 2.54, 2.54, 2.54, 2.54, 2.54, 2.54, 2.55, 2.55]}, "guest_Voronoi_volume_A3": 11.7, "largest_move_of_the_host_A": 0.02, "guest_Bader_charge_e": 1.75}}], "at_the_interface": [{"form": "in place of Cu, 0.9 Å from the plane", "such_places_per_nm2": 4.17, "r²SCAN": {"site_without_the_guest": {"neighbours": "2 C at a mean 2.37 Å, 9 Cu at a mean 2.54 Å and 3 Si at a mean 3.01 Å", "Voronoi_volume_A3": 11.4}, "guest_off_that_site_A": 0.37, "guest_to_neighbours_A": {"C": [2.17, 2.23, 2.49], "Cu": [2.45, 2.48, 2.54, 2.6, 2.62, 2.72, 2.75, 2.76, 2.8], "Si": [2.68, 2.86, 2.9]}, "guest_Voronoi_volume_A3": 11.3, "largest_move_of_the_host_A": 0.24, "guest_Bader_charge_e": 2.04, "segregation_energy_eV": -0.28}}, {"form": "in place of Cu, 1.0 Å from the plane (the tightest site)", "such_places_per_nm2": 1.39, "r²SCAN": {"site_without_the_guest": {"neighbours": "1 C at a mean 1.98 Å and 9 Cu at a mean 2.53 Å", "Voronoi_volume_A3": 11.2}, "guest_to_neighbours_A": {"C": [1.97], "Cu": [2.52, 2.53, 2.53, 2.57, 2.57, 2.57, 2.58, 2.58, 2.58]}, "guest_Voronoi_volume_A3": 11.6, "largest_move_of_the_host_A": 0.05, "guest_Bader_charge_e": 1.9, "segregation_energy_eV": -0.25}}, {"form": "in place of Cu, 1.0 Å from the plane", "such_places_per_nm2": 4.17, "r²SCAN": {"site_without_the_guest": {"neighbours": "1 C at a mean 2.04 Å and 9 Cu at a mean 2.53 Å", "Voronoi_volume_A3": 11.3}, "guest_to_neighbours_A": {"C": [2.03], "Cu": [2.49, 2.49, 2.5, 2.5, 2.56, 2.57, 2.6, 2.61, 2.62]}, "guest_Voronoi_volume_A3": 11.5, "largest_move_of_the_host_A": 0.06, "guest_Bader_charge_e": 1.94, "segregation_energy_eV": -0.16}}, {"form": "in place of Cu, 1.0 Å from the plane", "such_places_per_nm2": 4.17, "r²SCAN": {"site_without_the_guest": {"neighbours": "1 C at a mean 2.04 Å, 9 Cu at a mean 2.53 Å and 2 Si at a mean 2.98 Å", "Voronoi_volume_A3": 11.3}, "guest_to_neighbours_A": {"C": [2.01], "Cu": [2.49, 2.51, 2.51, 2.54, 2.55, 2.57, 2.58, 2.58, 2.6]}, "guest_Voronoi_volume_A3": 11.5, "largest_move_of_the_host_A": 0.17, "guest_Bader_charge_e": 1.92, "segregation_energy_eV": -0.14}}, {"form": "in place of Cu, 0.9 Å from the plane", "such_places_per_nm2": 4.17, "r²SCAN": {"site_without_the_guest": {"neighbours": "2 C at a mean 2.39 Å, 9 Cu at a mean 2.53 Å and 1 Si at a mean 2.51 Å", "Voronoi_volume_A3": 11.3}, "guest_to_neighbours_A": {"C": [2.22, 2.31], "Cu": [2.41, 2.5, 2.52, 2.55, 2.6, 2.61, 2.62, 2.65, 2.66], "Si": [2.54]}, "guest_Voronoi_volume_A3": 11.3, "largest_move_of_the_host_A": 0.15, "guest_Bader_charge_e": 1.98, "segregation_energy_eV": -0.1}}, {"form": "in place of Cu, 3.0 Å from the plane (the roomiest site)", "such_places_per_nm2": 4.17, "r²SCAN": {"site_without_the_guest": {"neighbours": "12 Cu at a mean 2.53 Å", "Voronoi_volume_A3": 11.5}, "guest_to_neighbours_A": {"Cu": [2.48, 2.52, 2.53, 2.54, 2.54, 2.54, 2.54, 2.56, 2.57, 2.58, 2.58, 2.58]}, "guest_Voronoi_volume_A3": 11.7, "largest_move_of_the_host_A": 0.04, "guest_Bader_charge_e": 1.77, "segregation_energy_eV": -0.03}}], "lowest_form": {"segregation_energy_eV": {"r²SCAN": -0.28, "PBEsol": -0.33}, "agreement": "The methods agree on the sign. In r²SCAN and PBEsol the interface binds the guest. They span 0.05 eV, or 15% of the largest."}, "cohesion": {"method": "The cell is parted between its two materials by 13 Å of vacuum, with a dipole correction, and relaxed. The change in the work of separation is the guest's energy on the faces less that in its lowest form at the interface (Rice and Wang's measure), so a positive one strengthens it and a negative one embrittles it. This is ideal brittle parting, with no plasticity, and it matters only as far as the guest gathers there. r²SCAN relaxed 4 of the potential's forms on the faces. The two materials stay joined at the cell's second interface.", "lab_check": "This sort missed its lab check, of the sign of a guest's effect on adhesion. With the guest in the lowest form that counted on either face, r²SCAN (in some cases r²SCAN+rVV10) had the right sign in 12 of 13 cases where it lowers a measured adhesion, and in 6 of 11 where it raises one (3 of 11 before we found values on oxides' faces unsound, and stopped counting them). With the guest kept on the wire's face those were 9 of 13 and 9 of 11. Most of the measurements are loose, and a bare face can be far more reactive than a real one.", "doubts": ["Some of these results are doubtful; see the notes after them."], "with_the_guest_on_the_face_of_the_wire": {"form": "in place of Cu, 0.1 Å beyond the outermost plane of the face of Cu", "r²SCAN": {"site_without_the_guest": {"neighbours": "9 Cu at a mean 2.52 Å"}, "guest_to_neighbours_A": {"Cu": [2.53, 2.53, 2.54, 2.54, 2.54, 2.54, 2.63, 2.63, 2.63]}, "largest_move_of_the_host_A": 0.03, "guest_Bader_charge_e": 1.38, "change_in_work_function_eV": 0.0, "segregation_energy_eV": -0.16}, "change_in_work_of_separation_eV_per_guest": {"r²SCAN": 0.12, "PBEsol": 0.16}, "at_this_coverage": {"r²SCAN": {"J_m2": 0.03, "percent_of_the_clean_work": 0.9}}, "agreement": "The methods agree on the sign. In r²SCAN and PBEsol it raises the work of this parting, which isn't the easiest. They span 0.04 eV, or 25% of the largest."}, "with_the_guest_on_the_face_of_the_other_material": {"form": "added, 1.2 Å beyond the outermost plane of the face of SiC", "r²SCAN": {"guest_to_neighbours_A": {"C": [1.98, 1.98, 1.98], "Si": [2.5, 2.5, 2.5]}, "largest_move_of_the_host_A": 0.19, "guest_Bader_charge_e": 2.07, "change_in_work_function_eV": -0.87, "segregation_energy_eV": -1.66}, "change_in_work_of_separation_eV_per_guest": {"r²SCAN": -1.38, "PBEsol": -1.86}, "at_this_coverage": {"r²SCAN": {"J_m2": -0.31, "percent_of_the_clean_work": -10.0}}, "agreement": "The methods agree on the sign. In r²SCAN and PBEsol it lowers the work of separation of the interface. They span 0.48 eV, or 26% of the largest."}, "notes_on_the_results": {"doubts": ["In r²SCAN, PBEsol and RPBE, on the faces, the cell without the guest is magnetic, and the guest can change its moments."]}}, "structure": {"about": "The lowest form at the interface, relaxed in r²SCAN, in Å, from the guest outwards. The interface is normal to z.", "cell": [[8.849, 2.189, 0.0], [-6.32, 6.568, 0.0], [0.0, 0.0, 24.694]], "atoms": "Al 0.00 0.00 0.00; C -0.20 1.57 1.49; C -1.02 -1.27 1.52; Cu -1.31 -2.03 -0.39; Cu 2.45 -0.08 -0.39; C 1.88 -0.58 1.52; Cu -1.23 2.20 -0.33; Cu 1.24 2.26 -0.31; Cu 1.31 -2.25 -0.34; Si -1.51 0.40 2.18; Cu -2.69 0.08 -0.36; Cu -0.01 -1.39 -2.37; Cu 1.19 0.79 -2.36; Cu -1.32 0.74 -2.35; Si 1.50 1.12 2.16; Si 0.65 -1.82 2.16; C -3.17 0.88 1.52; Cu 2.51 -1.45 -2.43; Cu -2.61 -1.41 -2.42; Cu -0.06 2.98 -2.41; C 2.73 2.34 1.52; C 1.07 -3.50 1.49; Si -0.61 3.31 2.12; Si -2.31 -2.52 2.12; Si 3.59 -1.07 2.11; C -1.46 0.39 4.05; Cu -3.84 2.16 -0.33; C 1.49 1.11 4.05; C 0.65 -1.81 4.05; Cu 3.85 -2.27 -0.39; Cu 3.70 0.77 -2.43; Cu -1.31 -3.55 -2.42; Cu 1.22 -3.61 -2.42; Cu 2.44 2.99 -2.41; Cu -2.57 2.91 -2.41; Cu -3.89 0.75 -2.42; Cu 1.19 -0.66 -4.46; Si 0.22 -0.11 4.67; Cu -0.09 1.52 -4.45; Cu -1.34 -0.67 -4.46; Si -3.57 2.58 2.14; Si -4.43 -0.34 2.13; Cu 4.96 0.05 -0.41; C 4.85 0.15 1.57; C 4.02 -2.79 1.55; C -0.61 3.30 4.03; Cu -5.23 0.01 -0.37; C -2.29 -2.53 4.03; Cu -0.07 -2.85 -4.47; Cu 2.43 1.53 -4.47; Cu -2.61 1.50 -4.47; Si -1.88 2.09 4.67; Si -2.73 -0.84 4.67; C 3.59 -1.08 4.03; Si 1.07 2.82 4.67; Si -0.62 -3.03 4.67; Si 3.18 0.62 4.66; Si 2.34 -2.29 4.67; Cu 5.01 -1.41 -2.42; Cu 2.46 -2.87 -4.48; Cu 3.71 -0.67 -4.49; Cu -2.61 -2.85 -4.49; Cu 1.17 3.72 -4.47; Cu -1.35 3.70 -4.48; Cu -3.88 -0.68 -4.49; C -3.57 2.57 4.04; C -4.42 -0.34 4.04; Cu -0.10 0.08 -6.52; C 0.23 -0.11 6.56; Cu 6.38 -2.08 -0.39; Cu -6.34 2.31 -0.34; Si -4.83 1.36 4.67; Cu 1.17 -2.11 -6.53; Cu 2.42 0.09 -6.54; Cu -5.15 1.52 -4.48; Cu 1.15 2.27 -6.52; Cu -1.37 -2.11 -6.54; Cu -1.38 2.26 -6.52; Cu -2.63 0.07 -6.54; Si -6.52 1.85 2.14; C -1.87 2.09 6.56; C -2.72 -0.84 6.56; Si 5.28 -1.56 4.65; C 1.08 2.81 6.56; C -0.61 -3.03 6.56; C 3.18 0.62 6.56; C 2.34 -2.30 6.56; Si -0.19 1.59 7.19; Si -1.04 -1.33 7.19; C 6.98 -2.04 1.54; Si 1.91 -0.59 7.19; Cu 3.69 -2.11 -6.54; C -6.51 1.85 4.04; Si -3.13 0.87 7.19; Cu -3.90 2.25 -6.54; Si 2.77 2.32 7.19; Si 1.07 -3.52 7.20; Cu 4.95 0.08 -6.55; C -4.82 1.35 6.57; Cu -5.17 0.07 -6.54; C 5.29 -1.57 6.55; Si 4.87 0.13 7.18; Cu -0.13 -1.36 -8.58; Si 4.02 -2.78 7.19; Cu 1.13 0.84 -8.58; Cu -1.39 0.81 -8.59; Cu 2.40 -1.35 -8.60; Cu -0.15 3.01 -8.59; Cu -2.66 -1.37 -8.62; C -0.18 1.59 9.08; C -1.03 -1.34 9.08; Cu 6.20 -2.11 -6.54; C 1.91 -0.59 9.08; Cu 1.13 -3.56 -8.58; Cu 3.66 0.83 -8.62; Cu -1.41 -3.56 -8.59; Cu 2.39 3.02 -8.59; Cu -6.43 2.27 -6.54; Cu -2.66 3.01 -8.59; Cu -3.92 0.81 -8.60; C -3.12 0.86 9.08; C 2.78 2.32 9.08; C 1.08 -3.52 9.09; Si -1.44 0.36 9.75; Si 1.50 1.12 9.75; Si 0.65 -1.82 9.75; Cu 4.92 -1.36 -8.62; Si 6.97 -2.06 7.19; C 4.87 0.13 9.08; Si -0.62 3.28 9.75; C 4.03 -2.78 9.08; Si -2.29 -2.57 9.73; Si 3.59 -1.08 9.73; Si -4.38 -0.35 9.73; Si -3.55 2.57 9.75; Cu 1.11 -0.60 -10.64; Cu -0.16 1.57 -10.64; Cu -1.41 -0.63 -10.66; Cu -0.17 -2.82 -10.63; Cu 2.37 1.59 -10.66; Cu -2.67 1.56 -10.64; Cu 2.37 -2.79 -10.63; Cu 3.63 -0.60 -10.70; Cu 1.09 3.75 -10.64; Cu -2.70 -2.82 -10.70; Cu -3.93 -0.63 -10.70; C 6.98 -2.08 9.08; Si -6.50 1.82 9.75; Cu -5.20 1.57 -10.63; Cu -0.22 0.12 11.95; Cu 4.88 -2.81 -10.66; Cu 2.32 0.15 11.91; Cu -2.68 0.14 11.91; Cu 1.10 2.29 11.95; Cu -1.47 -2.12 11.95; Cu -1.44 2.35 11.95; Cu 1.03 -2.05 12.04; Cu 3.57 -2.01 11.95; Cu 4.87 0.13 11.78; Cu -3.94 2.36 12.04; Cu -5.18 0.14 11.95; Cu 6.13 -2.10 11.91; Cu -6.49 2.26 12.04"}, "notes_on_the_results": {"doubts": ["In RPBE, at the interface, there's no value. Another form or spin state lies over 0.05 eV below r²SCAN's lowest there, in that method."]}, "run_times": ["relaxations with the learned potential PET-MAD, which propose the guest's sites, 3 runs (108 to 163 atoms): 99 to 590 s each on 16 vCPUs (AMD EPYC, Intel Xeon).", "r²SCAN relaxation, 13 runs (108 to 163 atoms): 95 to 535 s each on 8 vCPUs (AMD EPYC, Intel Xeon).", "r²SCAN single point, with a search for lower electronic states, in the DFT code, 8 runs (108 to 163 atoms): 354 to 998 s each on 16 vCPUs (AMD EPYC, Intel Xeon).", "r²SCAN single point, with a search for lower electronic states, in the DFT code, 3 runs (108 to 163 atoms): 31 to 93 s each on one H200.", "PBEsol stresses of the perfect crystal, for its lattice, in the DFT code (1 atoms): 4 s on 16 vCPUs (AMD EPYC).", "PBEsol single point, with a search for lower electronic states, in the DFT code, 2 runs (108 atoms): 428 to 450 s each on 8 vCPUs (AMD EPYC).", "RPBE stresses of the perfect crystal, for its lattice, in the DFT code (1 atoms): 5 s on 16 vCPUs (AMD EPYC).", "RPBE single point, with a search for lower electronic states, in the DFT code, 2 runs (108 atoms): 426 to 511 s each on 8 vCPUs (AMD EPYC).", "PBEsol single point, with a search for lower electronic states, in the DFT code, 2 runs (163 atoms): 325 to 540 s each on 16 vCPUs (AMD EPYC).", "RPBE single point, with a search for lower electronic states, in the DFT code, 2 runs (163 atoms): 305 to 393 s each on 16 vCPUs (AMD EPYC).", "r²SCAN relaxation, 5 runs (163 to 164 atoms): 351 to 850 s each on 16 vCPUs (AMD EPYC, Intel Xeon).", "r²SCAN relaxation (163 atoms): 17 s on one H200.", "r²SCAN single point, with a search for lower electronic states, in the DFT code, 2 runs (163 to 164 atoms): 778 to 907 s each on 32 vCPUs (AMD EPYC, Intel Xeon).", "PBEsol single point, with a search for lower electronic states, in the DFT code (164 atoms): 1,089 s on 32 vCPUs (Intel Xeon).", "PBEsol single point, with a search for lower electronic states, in the DFT code, 3 runs (163 atoms): 61 to 74 s each on one H200.", "RPBE single point, with a search for lower electronic states, in the DFT code (164 atoms): 2,117 s on 32 vCPUs (Intel Xeon).", "RPBE single point, with a search for lower electronic states, in the DFT code, 3 runs (163 atoms): 61 to 63 s each on one H200."]}